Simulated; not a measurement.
{"formula": "BiMgO2F", "space_group": "P4mm", "property": "large polarons", "method": {"name": "r²SCAN, by Fröhlich's model and Feynman's solution of it, from the band masses, the Born charges and the vibrations at Γ", "program": "dft", "known_error": "In our tests on six simple semiconductors and halides, the electrons' coupling lay within 20% of the value that follows from measurements in five (listed by Devreese, arXiv:cond-mat/0004497) and was half of it in CuCl (whose measured phonon we took from memory), and holes, edges of d or f bands and compounds of Pb, Bi or Po weren't tested."}, "notes": ["Spin–orbit coupling is left out. Where an edge is made of the levels of Bi, other than s levels, it can change that carrier's mass severalfold, and the other values change with the mass.", "Masses are in electron masses, at the polar phonons' energy from each band edge, and α is the Fröhlich coupling. The model leaves out short-range forces, which can trap a carrier whatever its α.", "Here k is in the reciprocal vectors of the cell that is given.", "The remaining notes are on the crystal's structure and ground state.", "With spin–orbit coupling a gap in r²SCAN is usually too narrow, so it needn't be nearer the real one than the gap without."], "values": {"electron_frohlich_coupling": 2.24, "electron_polaron_binding_meV": 111, "electron_polaron_mass_m_e": 0.59, "hole_frohlich_coupling": 5.8, "hole_polaron_binding_meV": null, "hole_polaron_mass_m_e": null, "mean_longitudinal_polar_phonon_meV": 48}, "structure": {"cell": {"a": 3.836, "c": 4.833}, "sites": [["Bi", "1a", 0, 0, 0], ["Mg", "1b", 0.5, 0.5, 0.3704], ["O", "2c", 0.5, 0, 0.236], ["F", "1b", 0.5, 0.5, 0.7643]], "relaxed_in": "r²SCAN", "starting_structure": "a calculated one from the Open Quantum Materials Database"}, "ground_state": {"method": "r²SCAN", "program": "dft", "energy_above_hull_meV_per_atom": 2, "magnetic_order": "none"}, "notes_on_the_results": {"notes": ["ε∞ is 3.80 and ε₀ is 20.4, and 1/ε∞ − 1/ε₀, as a mean over directions, is 0.206. The longitudinal polar modes that screen most lie between 20 and 76 meV. One mean stands for them only roughly.", "Electrons, at Z: the conductivity mass is 0.38, and α uses ⟨√m⟩² = 0.38. Summed over the polar modes, α is 2.24, and with a mean phonon of 48 meV the length √(ħ/2mω) is 14.3 Å. The polaron is bound by 111 meV, and its mass is 0.59.", "Holes, at R: the conductivity mass is 1.6, and α uses ⟨√m⟩² = 2.6. Summed over the polar modes, α is 5.80, and with a mean phonon of 48 meV the length √(ħ/2mω) is 5.5 Å. The polaron is bound by 310 meV, and its mass is 91. With the band's anisotropy, the coupling is taken to add to the polaron's mass as α = 8.81 would in a round band. By direction and band, the masses run from about 0.64 to 15 or more, so one mass stands for them only roughly. The polaron's binding and mass count as no value, since so strongly coupled a carrier may well trap itself and hop, which a large polaron's model doesn't describe. Another valley at a point near k = (0.5, 0.5, 0.01), 0.09 eV further from the gap, is left out.", "The remaining notes are on the crystal's structure and ground state.", "Without spin–orbit coupling, a wide gap in r²SCAN of an oxide of Bi is typically within about 10% of the measured edge of absorption."]}, "run_times": {"this_property": ["r²SCAN DFPT Γ-point phonons, permittivity and Born charges with their ground state (5 atoms, 150 k-points, further k-points of its own for the field's response): 21 s on 4 vCPUs (Intel Xeon).", "r²SCAN single point with band energies, 5 runs (5 atoms, 150 k-points): from 7 s (bands at 3 k-points) to 12 s (bands at 56 k-points) on 4 vCPUs (Intel Xeon), summing to 46 s.", "Together these used 4.5 vCPU-minutes."]}}